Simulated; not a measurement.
{"formula": "YPd4Sn", "space_group": "Pbam", "property": "plasma frequency and Fermi velocity", "method": {"name": "r²SCAN", "program": "The DFT code and BoltzTraP2 26.3.1", "known_error": "In our tests on 28 metals, its plasma frequencies missed the measured ones by 13% in the median and were mostly too high, most of all in the magnets Fe and FeSn, at 1.7 and 2.6 times the measured."}, "notes": ["BoltzTraP2 interpolated the bands from 2820 irreducible k-points. The sums over the Fermi surface are at 300 K, without spin–orbit coupling. The plasma frequency is Drude's, unscreened. All electrons are taken to have one mean free path λ, which isn't calculated. Correlations that make electrons heavier are left out."], "values": {"plasma_frequency_eV": 4.09, "rms_fermi_velocity_1e5_m_per_s": 4.89, "resistivity_times_mean_free_path_1e-16_ohm_m2": 16.0, "lowest_plasma_frequency_eV": 3.29, "highest_plasma_frequency_eV": 4.68, "resistivity_times_mean_free_path_along_best_axis_1e-16_ohm_m2": 12.6, "resistivity_times_mean_free_path_along_worst_axis_1e-16_ohm_m2": 23.5}, "structure": {"cell": {"a": 5.425, "b": 8.924, "c": 4.572}, "sites": [["Y", "2a", 0, 0, 0], ["Pd", "4g", 0.0376, 0.3344, 0], ["Pd", "4h", 0.1615, 0.7887, 0.5], ["Sn", "2d", 0, 0.5, 0.5]], "relaxed_in": "r²SCAN", "starting_structure": "a calculated one from the Alexandria database"}, "ground_state": {"method": "r²SCAN", "program": "dft", "energy_above_hull_meV_per_atom": 50, "magnetic_order": "none"}, "notes_on_the_results": {"notes": ["The plasma frequency is 4.68 eV along c, 4.17 along b and 3.29 along a, with a root mean square of 4.09. On their own k-mesh, these sums have 0.49 states per eV and atom at the Fermi level.", "The resistivity times λ is 12.6 × 10⁻¹⁶ Ω m² along c, 15.2 along b and 23.5 along a, with a harmonic mean of 16.0."]}, "run_times": {"this_property": ["r²SCAN single point with band energies, 13 runs (12 atoms, 180 k-points): from 9 s (bands at 180 k-points) to 45 s (bands at 320 k-points) on 16 vCPUs, summing to 4.8 min.", "BoltzTraP2, band interpolation and Boltzmann transport, 5 runs (12 atoms, 9 bands): from 4 s (72 irreducible k-points) to 43 s (2,820 irreducible k-points) on 4 vCPUs (Intel Xeon), summing to 67 s.", "Together these used 82 vCPU-minutes."]}}